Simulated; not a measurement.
{"formula": "GdBiCu2O2Se2", "space_group": "P4mm", "property": "electric field gradients and quadrupole couplings", "method": {"name": "r²SCAN", "program": "dft", "known_error": "In our tests on 74 crystals, none a known magnet or with a U, 83 quadrupole couplings lay typically 10% from the measured ones, but small ones can be far off, and in four salts with nearly degenerate d orbitals Fe's Mössbauer splittings were mostly 1.6 to 3 times too large."}, "notes": ["The gradients are for atoms at rest. Vzz is the tensor's principal value of largest size. A coupling is the size of eQVzz/h, for the isotope's tabulated quadrupole moment Q (Stone, IAEA, INDC(NDS)-0833, 2021, and for Bi arXiv:2503.19488). A site's number counts its element's sites in the structure's order. The gradients are calculated with harder PAW data than usual, which can change the gradients at elements other than Bi by about a tenth.", "Spin–orbit coupling is left out, which can move the gradients at and beside Gd and Bi. In our tests it moved some heavy elements' by next to nothing, and Bi's in Bi₂Se₃ by over half.", "The gradient at Gd is less sure than the known error says: in our tests on three metals, Gd's was 0.4 to 1.6 times the measured one.", "The gradients are those of the magnetic state, whose order, uneven filling of the orbitals or slight distortion can give a site a gradient or an asymmetry that the structure's symmetry forbids. Where it makes a site's atoms differ, the largest is given. An NQR line leaves out the hyperfine field of that order, which would split it.", "The remaining notes are on the crystal's structure and ground state.", "r²SCAN binds monovalent Cu in oxides too weakly against divalent Cu and the metal, by about 0.1 eV for each Cu atom in our test against measurement. So it makes Cu₂O unstable against CuO and Cu, though the real one is stable.", "The ground state's two gaps alone don't show whether spin–orbit coupling has inverted the bands.", "With spin–orbit coupling a gap in r²SCAN is usually too narrow, unless the bands are inverted, so it needn't be nearer the real one than the gap without.", "r²SCAN can choose the wrong magnetic order, or give one to a crystal that really has none."], "caution": "Some of these results are doubtful; see the notes after them.", "values": {"sites": {"Gd": {"Vzz_1e21_V_per_m2": 9.8, "asymmetry": 0.0, "isotope": "155Gd", "quadrupole_coupling_size_MHz": 301, "highest_NQR_line_MHz": 150}, "Bi": {"Vzz_1e21_V_per_m2": -13.1, "asymmetry": 0.0, "Vzz_axis": "along c", "isotope": "209Bi", "quadrupole_coupling_size_MHz": 134, "highest_NQR_line_MHz": 22.4}, "Cu": {"Vzz_1e21_V_per_m2": 0.84, "asymmetry": 0.02, "isotope": "63Cu", "quadrupole_coupling_size_MHz": 4.45, "highest_NQR_line_MHz": 2.23}, "O": {"Vzz_1e21_V_per_m2": -4.27, "asymmetry": 0.82, "isotope": "17O", "quadrupole_coupling_size_MHz": 2.65, "highest_NQR_line_MHz": 0.721}, "Se1": {"Vzz_1e21_V_per_m2": 4.24, "asymmetry": 0.0}, "Se2": {"Vzz_1e21_V_per_m2": 0.98, "asymmetry": 0.0}}}, "structure": {"cell": {"a": 3.911, "c": 8.881}, "sites": [["Gd", "1a", 0, 0, 0], ["Bi", "1b", 0.5, 0.5, 0.2722], ["Cu", "2c", 0.5, 0, 0.6472], ["O", "2c", 0.5, 0, 0.1363], ["Se", "1a", 0, 0, 0.4755], ["Se", "1b", 0.5, 0.5, 0.8259]], "relaxed_in": "r²SCAN", "starting_structure": "a calculated one from the Open Quantum Materials Database"}, "ground_state": {"method": "r²SCAN", "program": "dft", "energy_above_hull_meV_per_atom": 21, "magnetic_order": "antiferromagnetic"}, "notes_on_the_results": {"notes": ["By Löwdin's projections, Bi's p orbital along the axis of Vzz holds 0.63 electrons, and the two across it 0.57 each on average. These counts move charge from anions to cations, so they compare only between sites with like neighbours, and to about 0.03 electron. In our tests an imbalance of under 0.2 electron followed the gradient poorly.", "Where the asymmetry is near 1, Vzz's sign and axis say little.", "The remaining notes are on the crystal's structure and ground state.", "At its size, the gap in r²SCAN is typically 20 to 40% too narrow, by our tests, and can be under half the real one."]}, "run_times": {"this_property": ["r²SCAN single point with electric field gradients (16 atoms, 150 k-points, spin-polarised, 800 eV cutoff): 12 min on 4 vCPUs (Intel Xeon).", "r²SCAN single point (16 atoms, 150 k-points, spin-polarised): 3.6 min on 4 vCPUs (Intel Xeon).", "Together these used 63 vCPU-minutes."]}}